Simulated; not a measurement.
{"property": "capture of carriers at a defect's level", "host": "α-quartz SiO₂", "formula": "SiO2", "space_group": "P3_221", "defect": "C on a site of Si next to a vacancy of O", "symbol": "C_Si–v_O", "level": "(-1/-2)", "series": ["Capture at the levels of C_Si–v_O in α-quartz SiO₂", "Capture at the (-1/-2) level of C_Si in α-quartz SiO₂, alone and with a neighbouring defect", "Capture at the (-1/-2) level of v_O in α-quartz SiO₂, alone and with a neighbouring defect"], "method": "Every value is calculated by DFT, and not measured, in our plane-wave PAW DFT code. Each is under its method's name: the screened hybrid HSE06; DD-r²SCAN, which is r²SCAN with a share of 1/ε∞ = 0.417 of unscreened exact exchange; the middle-range hybrid HISS; or plain r²SCAN, whose gap is too narrow. The cell has 144 sites, on r²SCAN's lattice, with one mean-value k-point and smooth cutoffs centred on 510 eV (HSE06 and HISS) and 540 eV (DD-r²SCAN and r²SCAN). Each charge's start came from a search of many sites, shapes and spins in r²SCAN and HSE06, on an earlier build. HSE06 relaxed those starts. To find two states that a downhill path joins, one charge's structure is then given the other charge and relaxed. Each method relaxed both states at those spins, and followed each along the line through the minima, with closed shells kept unpolarised. Lower electronic states were searched for at both minima's structures, and not at the other points. The points take a looser SCF tolerance than the default, which moved a test's energy by under 0.2 meV. Where the carrier leaves its orbital on the defect, the difference of the two curves is extended as a straight line. Levels have Kumagai and Oba's correction (Phys. Rev. B 89, 195205), and count from that method's own band edges. The ions beyond the cell are added, as a second vibration that a point charge displaces, to the relaxation energies, Huang–Rhys factors, light, barriers and cross-sections. Cross-sections follow Alkauskas, Yan and Van de Walle (Phys. Rev. B 90, 075202), on each method's anharmonic curves. All take HSE06's electron–phonon coupling with the bands within 26 meV of the edge, uncorrected for the cell's charge, and a point charge's Sommerfeld factor at HSE06's harmonic mean mass. That analysis is by our own code. There is no spin–orbit coupling, dispersion term, vibrational entropy or narrowing of the gap by vibrations.", "lab_check": {"result": "This kind missed most of the marks that were set before it was compared with measurements. Only its levels passed. The figures are HSE06's, mostly for Si, Ge and GaN, and no gate oxide or silicon nitride was checked.", "levels": "Passed in HSE06 and DD-r²SCAN, and missed in the other two. 55 of 57 were found, and missed by 0.13 eV on average (10% of the gap), and by up to 0.67. DD-r²SCAN's missed by 0.13, HISS's by 0.18 and r²SCAN's by 0.28. Differences within a host missed by 0.14 eV, which is 90% of their mean size, though those over 0.2 eV had the right sign in 93% of pairs. The only three in oxides (Ga₂O₃ and ZnO) were all about 0.4 eV too shallow (34 to 71% of their depth). HSE06's gaps of GaN and AlN are 8% too narrow, and the other hybrids' 5 to 16% too wide. Oxides' gaps may be further off.", "relaxation_energies": "Missed. 20 were too large by 0.17 eV on average (53% of the measured mean), as an offset and not a factor, and the other hybrids' were larger still. In GaN about 0.07 eV of that comes from how the measured ones are defined. Changes within a host were good to 28%, and those over 0.1 eV had the right sign in 96% of pairs. Ten phonon energies were 37% too low, largely as they leave out the ions beyond the cell.", "light": "Missed. All 16 energies were too low, by 0.45 eV on average (17%; DD-r²SCAN's missed by 12% and HISS's by 11%) and by up to 1.3 in ZnO, though changes over 0.2 eV within a host all had the right sign. Ten widths in GaN were within 11% on average, but their order was unreliable.", "cross_sections": "Missed badly. 30 of 44 got a value. The 16 that release under three times their relaxation energy were off by a median factor of 10, and by up to 10⁵. The other 14 were off by a median factor of about 6,000, and by up to 10¹⁰ or more, nearly all too low, as were all 7 at attractive centres.", "barriers": "Missed. The cross-sections' own had a value for only 11, which missed by 0.02 eV on average, or as much as their size. Of the 16 classical barriers on the curves, 8 were under 0.1 eV, and the rest were 0.12 to 2.3 eV. So a high barrier or a small cross-section here doesn't show that the real capture is slow."}, "known_error": "A random sample, of 69 levels of 25 defects, was repeated in HSE06 in a cell about twice as large, at one k-point. In gaps over 2 eV the levels moved by 0.3% of the gap on average, the relaxation energies by 1.5% of their mean and the barriers by 5% of theirs. In narrower gaps those were 1.3%, 7% and 27%, the last mostly in a few cases. Cross-sections typically moved under twofold, but at worst by over 10⁵ (in Ge). By the later, fuller set of those repeats, about one in nine distances between the minima, and one in seven Huang–Rhys factors, moved by 10% or more. Searching 26 crossings in all coordinates changed their barriers by about 20% of their mean, and lowered 5 by over 0.1 eV. In a small cell, VASP's HSE06 repeated 172 sums of the two relaxation energies to 0.3% of their mean in the wider gaps, and to 0.5% in the narrower. In one more it ended in another electronic state, and was 55% higher. A barrier that rests on an extended curve is rough. Searching 61 defects again, with three times the random moves, found a lower state at 7 of their 183 stable charges (4%).", "definitions": "Q is the mass-weighted distance along the straight line from the higher charge's minimum (x = 0) to the lower's (x = 1). A charge's relaxation energy is its energy at the other's structure above its own minimum. Its phonon energy is from the cell's curvature along Q about that minimum, and its Huang–Rhys factor counts the phonons in its relaxation. A barrier on the curves is the least classical energy at which the two states meet, with the carrier at its band's edge. Tunnelling or a crossing off the line can make a real activation energy far lower, and a repulsive centre's field adds to it. Marcus's is (released − λ)²/4λ, for the mean relaxation energy λ, where the two are within twofold. A capture is inverted if it releases more than the final charge's relaxation energy. Light's energies are vertical ones, between the level and that band's edge. They're given where they lie in the gap and both charges keep the carrier on the defect, and don't show that it glows. A width is at half height, for a Gaussian. It takes one vibration along the line for all those in the cell, and so is narrower than they would give wherever soft and stiff ones both take part. A cross-section is for direct capture by many phonons alone, into one final structure, and is the coefficient over √(3kT/m), with the density-of-states mass. It leaves out capture through excited or hydrogen-like states, other vibrations, Auger capture and light, so a real one can be far larger. The carrier is taken to be in its band, though many oxides trap holes by themselves. A host's atom between the sites, with an empty site beside it, has sometimes just swung aside by about 1 Å, with its bonds whole. A small v is a vacancy.", "notes_with_values_in_HSE06_unless_they_name_another_method": ["Some of these results are doubtful; see the notes after them."], "band_gap_eV": {"HSE06": 7.82, "DD-r²SCAN": 10.58, "HISS": 8.97, "r²SCAN": 6.61}, "level_above_valence_band_eV": {"HSE06": 7.53, "DD-r²SCAN": 9.48, "HISS": 8.38, "r²SCAN": 6.66}, "distance_between_the_minima_u½Å": {"HSE06": 3.33, "DD-r²SCAN": 3.42, "HISS": 3.22, "r²SCAN": 3.73}, "longest_move_of_an_atom_Å": {"HSE06": 0.27, "DD-r²SCAN": 0.28, "HISS": 0.27, "r²SCAN": 0.35}, "part_of_each_relaxation_energy_from_ions_beyond_the_cell_eV": 0.33, "states": [{"charge": -1, "net_spin_μB": 1, "structure_in_HSE06": "One C lies 0.99 Å from a 4-fold site of Si, with 2 O at 1.34 to 1.38 Å and 1 Si at 1.88 Å. A 2-fold site of O is empty, 1.23 Å from the C. Of the host's other atoms, these have drawn together: O–Si from 3.53 to 1.88 Å.", "relaxation_energy_eV": {"HSE06": 1.35, "DD-r²SCAN": 1.42, "HISS": 1.39, "r²SCAN": 1.38}, "phonon_energy_meV": {"HSE06": 27, "DD-r²SCAN": 27, "HISS": 28, "r²SCAN": 24}, "Huang_Rhys_factor": {"HSE06": 41.0, "DD-r²SCAN": 43.0, "HISS": 40.0, "r²SCAN": 46.0}}, {"charge": -2, "net_spin_μB": 0, "structure_in_HSE06": "One C lies between the sites, with 2 O at 1.40 to 1.45 Å and 1 Si at 1.78 Å. A 4-fold site of Si is empty, 1.21 Å from the C. A 2-fold site of O is empty, 1.42 Å from the C. The two empty sites are 1.61 Å apart. Of the host's other atoms, these have drawn together: O–Si from 3.53 to 1.87 Å.", "relaxation_energy_eV": {"HSE06": 1.27, "DD-r²SCAN": 1.36, "HISS": 1.33, "r²SCAN": 1.2}, "phonon_energy_meV": {"HSE06": 29, "DD-r²SCAN": 29, "HISS": 30, "r²SCAN": 26}, "Huang_Rhys_factor": {"HSE06": 35.0, "DD-r²SCAN": 38.0, "HISS": 36.0, "r²SCAN": 36.0}}], "electron_capture": {"reaction": "C_Si–v_O(-1) + e⁻ → C_Si–v_O(-2)", "centre": "repulsive", "energy_released_eV": {"HSE06": 0.29, "DD-r²SCAN": 1.1, "HISS": 0.59, "r²SCAN": -0.05}, "barrier_on_the_curves_eV": {"DD-r²SCAN": 0.01}, "Marcus's_barrier_eV": {"HSE06": 0.2, "DD-r²SCAN": 0.01, "HISS": 0.11, "r²SCAN": 0.35}, "absorbed_light_that_frees_the_carrier_eV": {"HSE06": 1.65, "DD-r²SCAN": 2.52, "HISS": 1.98, "r²SCAN": 1.33}, "doubts_on_the_cross_section": "A point charge overstates the repulsion of so heavy or weakly screened a carrier.", "direct_multiphonon_cross_section_at_300_K_cm²": {"HSE06": 1.1e-22, "DD-r²SCAN": 1.1e-19, "HISS": 3.3e-21, "r²SCAN": "under 1e-24"}, "its_range_among_the_hybrids_in_decades": 3.0, "in_HSE06": {"coupling_eV_per_u½Å": 0.017, "coupling_taken_at": "C_Si–v_O(-2)", "Sommerfeld_factor_at_300_K": 3.5e-05, "coefficient_at_300_K_cm³_per_s": 1.8e-15, "cross_section_cm²": {"150 K": "under 1e-24", "450 K": 2.2e-21}, "its_activation_energy_near_300_K_eV": 0.22}}, "hole_capture": {"reaction": "C_Si–v_O(-2) + h⁺ → C_Si–v_O(-1)", "centre": "attractive", "energy_released_eV": {"HSE06": 7.53, "DD-r²SCAN": 9.48, "HISS": 8.38, "r²SCAN": 6.66}, "barrier_on_the_curves_eV": {"HSE06": "over 2.5", "DD-r²SCAN": "over 2.5", "HISS": "over 2.5", "r²SCAN": "over 2.5"}, "Marcus's_barrier_eV": {"HSE06": "over 2.5", "DD-r²SCAN": "over 2.5", "HISS": "over 2.5", "r²SCAN": "over 2.5"}, "emitted_light_eV": {"HSE06": 6.18, "DD-r²SCAN": 8.06, "HISS": 6.99, "r²SCAN": 5.28}, "its_width_at_0_K_eV": {"HSE06": 0.63, "DD-r²SCAN": 0.63, "HISS": 0.64, "r²SCAN": 0.62}, "doubts_on_the_cross_section": "In HSE06 the capture releases over three times its relaxation energy, where one vibration gives far too little, and other routes usually take over. An attractive centre often captures much faster through its hydrogen-like states.", "direct_multiphonon_cross_section_at_300_K_cm²": {"HSE06": "under 1e-24", "DD-r²SCAN": "under 1e-24", "HISS": "under 1e-24", "r²SCAN": "under 1e-24"}, "in_HSE06": {"coupling_eV_per_u½Å": 0.011, "coupling_taken_at": "C_Si–v_O(-1)", "Sommerfeld_factor_at_300_K": 130.0}}, "agreement_between_methods": {"the_level_lies": {"in the gap's upper half": "HSE06, DD-r²SCAN and HISS", "outside the gap": "r²SCAN"}, "the_lower_barrier_on_the_curves_is": {"the electron's": "HSE06, DD-r²SCAN, HISS and r²SCAN"}, "the_electron's_capture_is": {"not inverted": "HSE06, DD-r²SCAN, HISS and r²SCAN"}, "the_hole's_capture_is": {"inverted": "HSE06, DD-r²SCAN, HISS and r²SCAN"}, "range_of_λ_among_the_hybrids_as_percent_of_its_mean": 6}, "atoms_in_HSE06": {"orbital_that_takes_the_carrier": "By Löwdin's projections at x = 0.5 and one k-point, which can make like atoms differ, it has 61% on C1 (mostly p), 13% on Si1 (mostly p), 9% on O1 (mostly p) and 6% on O2 (mostly p), and 0% on the half of the atoms that is furthest from the defect.", "bonds_and_near_distances_that_change_most_Å_from_-1_to_-2": ["Si1–C1 1.878 → 1.778", "Si1–O3 1.652 → 1.724", "O2–C1 1.380 → 1.447", "O1–C1 1.343 → 1.404", "O6–Si2 1.821 → 1.874", "Si2–O1 1.690 → 1.643"], "shortest_distances_between_a_vacancy's_neighbours_Å": ["Si–C 1.88 → 1.78 (3.06 in the perfect crystal)"], "columns": "atom | place at x = 0, in Å from the defect's middle | move to x = 1, in Å | moments at x = 0 and 1, in μB | Bader charges likewise", "nearest_atoms": ["C1 | -0.45 -0.42 -0.04 | 0.02 -0.27 0.04 | 0.56 0.00 | 0.47 -0.14", "Si1 | 1.07 -0.19 1.04 | -0.11 0.00 -0.04 | 0.10 0.00 | 3.23 3.11", "O1 | -1.61 -0.59 0.61 | -0.10 -0.17 -0.05 | 0.13 0.00 | -1.41 -1.43", "O2 | -0.50 -0.73 -1.39 | 0.00 -0.01 -0.06 | 0.10 0.00 | -1.43 -1.43", "O3 | 1.26 1.16 1.98 | 0.05 0.06 -0.05 | 0.01 0.00 | -1.68 -1.69", "Si2 | -3.06 0.28 0.64 | 0.05 -0.03 -0.02 | 0.02 0.00 | 3.35 3.33", "O4 | 1.07 -1.41 2.11 | -0.01 0.18 0.18 | 0.02 0.00 | -1.68 -1.68", "O5 | 1.06 -2.75 -1.27 | 0.10 -0.02 -0.19 | 0.00 0.00 | -1.68 -1.68", "O6 | -3.73 -1.02 1.73 | -0.09 0.01 0.02 | 0.00 0.00 | -1.65 -1.65"]}, "curves_in_HSE06": {"columns": "x | Q in u½Å | the cell's energy in eV above its own minimum, of C_Si–v_O(-1) | of C_Si–v_O(-2). Brackets mark a point that the curve leaves out, as one charge's electrons are changing their state there or before it, and a dash one that wasn't obtained.", "points": ["-1.68 | -5.58 | 2.616 | –", "-1.25 | -4.14 | 1.413 | (3.407)", "-0.81 | -2.71 | 0.598 | 2.435", "-0.38 | -1.27 | 0.132 | 1.607", "0.00 | 0.00 | 0.000 | 0.934", "0.25 | 0.83 | 0.060 | 0.552", "0.50 | 1.66 | 0.244 | 0.256", "0.75 | 2.49 | 0.562 | 0.066", "1.00 | 3.33 | 1.020 | 0.000", "1.37 | 4.55 | 1.951 | 0.151", "1.73 | 5.75 | 3.167 | 0.605", "2.10 | 7.00 | 4.720 | 1.398", "2.51 | 8.33 | 6.679 | 2.592"]}, "host_crystal": {"primitive_cell_Å": ["4.9192 0.0000 0.0000", "-2.4596 4.2602 0.0000", "0.0000 0.0000 5.4160"], "supercell_matrix": [[-2, 1, 0], [-2, -3, 0], [2, 1, 2]], "nearest_image_Å": 13, "means_over_directions_in_r²SCAN": {"optical_permittivity": 2.4, "static_permittivity": 4.5, "mean_longitudinal_optical_phonon_meV": 124}, "masses_of_one_band_and_valley_in_HSE06": {"electron": {"density_of_states": 0.49, "harmonic_mean": 0.49}, "hole": {"density_of_states": 4.2, "harmonic_mean": 3.0}}}, "notes_on_the_results": {"notes_with_values_in_HSE06_unless_they_name_another_method": ["In C_Si–v_O(-2), C has left its site.", "In r²SCAN the level lies outside the gap, so one of the two charges would give up its carrier to a band.", "A level that involves a strongly relaxed state can depend on the cell. "]}, "run_times": ["HSE06 relaxation and search for lower electronic states in our DFT code, 3 runs (143 atoms): 17 to 22 s each on one H100.", "HSE06 in our DFT code: both charges' relaxations, the points of both curves, and the searches for lower electronic states (143 atoms): 116 s on one H100.", "HSE06 relaxation of the perfect supercell, and band edges in the primitive cell, in our DFT code (144 atoms): 15 s on one H200.", "HSE06 electron–phonon couplings with the band edges in our DFT code (143 atoms): 106 s on one H100.", "DD-r²SCAN in our DFT code: both charges' relaxations, the points of both curves, and the searches for lower electronic states (143 atoms): 189 s on one H100.", "DD-r²SCAN relaxation of the perfect supercell, and band edges in the primitive cell, in our DFT code (144 atoms): 14 s on one H200.", "HISS in our DFT code: both charges' relaxations, the points of both curves, and the searches for lower electronic states (143 atoms): 165 s on one H100.", "HISS relaxation of the perfect supercell, and band edges in the primitive cell, in our DFT code (144 atoms): 24 s on one H200.", "r²SCAN in our DFT code: both charges' relaxations, the points of both curves, and the searches for lower electronic states (143 atoms): 590 s on 32 vCPUs (AMD EPYC 9755).", "r²SCAN relaxation of the perfect supercell, and band edges in the primitive cell, in our DFT code (144 atoms): 10 s on 32 vCPUs (AMD EPYC)."]}